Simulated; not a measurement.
{"material": "amorphous B₀.₈Sn₀.₂O₁.₆ on 4H-SiC", "family": "amorphous insulators on GaN and silicon carbide", "design": {"channel": "4H-SiC", "host": "B", "guest": "Sn", "share": 0.2, "nitrogen": 0}, "what": "one periodic stack of amorphous B₀.₈Sn₀.₂O₁.₆ and 4H-SiC(0001), with two interfaces", "formula": "Sn9B36C120H24O84Si120", "method": "Quenched from the melt with the learned potential PET-MAD, and partly relaxed in r²SCAN with the channel's inner planes held. The barriers use this stack's line-up, HSE06 edges for the channel, and dielectric-dependent PBE0 edges for the vibrating glass. The channel is two mirrored halves, whose backs are capped with hydrogen and face each other across a gap.", "check_against_measurements": {"summary": "Barriers for holes were compared with 18 photoemission values from three groups, mostly of simple oxides on GaN. A change of insulator within one group's values was 0.63 eV off, against 1.03 eV for predicting no change, but among the metal oxides alone it was hardly better than predicting no change. Barriers for electrons failed the same check (1.6 eV off, no better than no change), and oxynitrides, the interface's own dipole and the other properties are unchecked.", "properties": {"barrier for holes": {"bar": "missed, with an error in a change of 0.63 eV, where 0.5 was allowed and predicting no change gives 1.03", "least_change_taken_as_resolved": "0.65 eV"}}, "failed": {"barrier for electrons": "an error in a change of 1.63 eV, against a bar of 0.50 and 1.60 for predicting no change"}}, "known_limit": "Against 12 measured cases on GaN and SiC, ten of this method's conduction edges were within about 0.8 eV, as often high as low. MgO's was about 3 eV too low, and that of an oxide of Al and Ti 1.5 eV too high. So a change in the barrier for electrons between insulators was no better than predicting none.", "caveats": ["By our own rule, a cell is partly crystallised if its cations' strongest Bragg peak is over half a perfect crystal's. Glassy ones have 0.15 to 0.4 of it, and some lie between.", "The hybrid's gaps of these glasses can miss those of real films by about 2 eV either way. Silica's is 9.9 eV against a measured 8.9 (Afanas'ev and Stesmans, 2000), and MgO's barriers on GaN are 2.3 eV for holes and 0.1 for electrons, against a measured 1.2 and 2.8 (Supardan and colleagues, 2019)."], "quench_ps": 14.1, "partly_crystallised": false, "strongest_bragg_peak_of_the_cations": 0.22, "barriers_ev": {"electrons": null, "holes": null}, "r2scan_gap_at_one_k_point_ev": 0.015, "largest_force_left_ev_angstrom": 0.101, "structure_from_learned_potential": {"lattice_angstrom": [[9.228, 5.328, 0.0], [-9.228, 5.328, 0.0], [0.0, 0.0, 45.936]], "sites_fractional": [["Si", 0.9994, 0.5055, 0.5966], ["Si", 0.1669, 0.8406, 0.5928], ["Si", 0.0028, 0.0094, 0.5957], ["Si", 0.1663, 0.333, 0.5948], ["Si", 0.3302, 0.6644, 0.5982], ["Si", 0.3331, 0.1668, 0.5976], ["Si", 0.5007, 0.5053, 0.5954], ["Si", 0.6636, 0.8396, 0.5992], ["Si", 0.4953, 0.0022, 0.597], ["Si", 0.6671, 0.3423, 0.5991], ["Si", 0.8385, 0.6744, 0.5976], ["Si", 0.834, 0.1751, 0.598], ["C", 0.1675, 0.67, 0.5826], ["C", 0.3344, 0.0051, 0.5811], ["C", 0.1696, 0.1697, 0.5815], ["C", 0.3319, 0.5014, 0.5824], ["C", 0.4968, 0.8336, 0.584], ["C", 0.4998, 0.3361, 0.5837], ["C", 0.6694, 0.6746, 0.5841], ["C", 0.8313, 0.005, 0.5842], ["C", 0.6661, 0.1727, 0.5846], ["C", 0.8321, 0.5041, 0.583], ["C", 0.9986, 0.8404, 0.5817], ["C", 0.0003, 0.3378, 0.5829], ["Si", 0.1672, 0.6668, 0.5418], ["Si", 0.3339, 0.0013, 0.5412], ["Si", 0.1676, 0.1668, 0.5414], ["Si", 0.333, 0.5004, 0.5417], ["Si", 0.4992, 0.8329, 0.5426], ["Si", 0.5001, 0.3333, 0.5424], ["Si", 0.6677, 0.6689, 0.5425], ["Si", 0.8323, 0.0006, 0.5426], ["Si", 0.6667, 0.1683, 0.5428], ["Si", 0.8325, 0.5003, 0.5423], ["Si", 0.9991, 0.8345, 0.5414], ["Si", 0.9995, 0.3338, 0.5419], ["C", 0.1667, 0.5, 0.5282], ["C", 0.3333, 0.8333, 0.5282], ["C", 0.1667, 1.0, 0.5282], ["C", 0.3333, 0.3333, 0.5282], ["C", 0.5, 0.6667, 0.5282], ["C", 0.5, 0.1667, 0.5282], ["C", 0.6667, 0.5, 0.5282], ["C", 0.8333, 0.8333, 0.5282], ["C", 0.6667, 1.0, 0.5282], ["C", 0.8333, 0.3333, 0.5282], ["C", 0.0, 0.6667, 0.5282], ["C", 0.0, 0.1667, 0.5282], ["Si", 0.1667, 0.5, 0.487], ["Si", 0.3333, 0.8333, 0.487], ["Si", 0.1667, 1.0, 0.487], ["Si", 0.3333, 0.3333, 0.487], ["Si", 0.5, 0.6667, 0.487], ["Si", 0.5, 0.1667, 0.487], ["Si", 0.6667, 0.5, 0.487], ["Si", 0.8333, 0.8333, 0.487], ["Si", 0.6667, 1.0, 0.487], ["Si", 0.8333, 0.3333, 0.487], ["Si", 0.0, 0.6667, 0.487], ["Si", 0.0, 0.1667, 0.487], ["C", 0.1667, 0.6667, 0.4732], ["C", 0.3333, 0.0, 0.4732], ["C", 0.1667, 0.1667, 0.4732], ["C", 0.3333, 0.5, 0.4732], ["C", 0.5, 0.8333, 0.4732], ["C", 0.5, 0.3333, 0.4732], ["C", 0.6667, 0.6667, 0.4732], ["C", 0.8333, 0.0, 0.4732], ["C", 0.6667, 0.1667, 0.4732], ["C", 0.8333, 0.5, 0.4732], ["C", 0.0, 0.8333, 0.4732], ["C", 0.0, 0.3333, 0.4732], ["Si", 0.1667, 0.6667, 0.4321], ["Si", 0.3333, 0.0, 0.4321], ["Si", 0.1667, 0.1667, 0.4321], ["Si", 0.3333, 0.5, 0.4321], ["Si", 0.5, 0.8333, 0.4321], ["Si", 0.5, 0.3333, 0.4321], ["Si", 0.6667, 0.6667, 0.4321], ["Si", 0.8333, 0.0, 0.4321], ["Si", 0.6667, 0.1667, 0.4321], ["Si", 0.8333, 0.5, 0.4321], ["Si", 0.0, 0.8333, 0.4321], ["Si", 0.0, 0.3333, 0.4321], ["C", 1.0, 0.5, 0.4186], ["C", 0.1667, 0.8333, 0.4186], ["C", 0.0, 0.0, 0.4186], ["C", 0.1667, 0.3333, 0.4186], ["C", 0.3333, 0.6667, 0.4186], ["C", 0.3333, 0.1667, 0.4186], ["C", 0.5, 0.5, 0.4186], ["C", 0.6667, 0.8333, 0.4186], ["C", 0.5, 1.0, 0.4186], ["C", 0.6667, 0.3333, 0.4186], ["C", 0.8333, 0.6667, 0.4186], ["C", 0.8333, 0.1667, 0.4186], ["Si", 1.0, 0.5, 0.3773], ["Si", 0.1667, 0.8333, 0.3773], ["Si", 0.0, 0.0, 0.3773], ["Si", 0.1667, 0.3333, 0.3773], ["Si", 0.3333, 0.6667, 0.3773], ["Si", 0.3333, 0.1667, 0.3773], ["Si", 0.5, 0.5, 0.3773], ["Si", 0.6667, 0.8333, 0.3773], ["Si", 0.5, 1.0, 0.3773], ["Si", 0.6667, 0.3333, 0.3773], ["Si", 0.8333, 0.6667, 0.3773], ["Si", 0.8333, 0.1667, 0.3773], ["C", 0.1667, 0.6667, 0.3636], ["C", 0.3333, 0.0, 0.3636], ["C", 0.1667, 0.1667, 0.3636], ["C", 0.3333, 0.5, 0.3636], ["C", 0.5, 0.8333, 0.3636], ["C", 0.5, 0.3333, 0.3636], ["C", 0.6667, 0.6667, 0.3636], ["C", 0.8333, 0.0, 0.3636], ["C", 0.6667, 0.1667, 0.3636], ["C", 0.8333, 0.5, 0.3636], ["C", 0.0, 0.8333, 0.3636], ["C", 0.0, 0.3333, 0.3636], ["H", 0.1667, 0.6667, 0.3403], ["H", 0.3333, 0.0, 0.3403], ["H", 0.1667, 0.1667, 0.3403], ["H", 0.3333, 0.5, 0.3403], ["H", 0.5, 0.8333, 0.3403], ["H", 0.5, 0.3333, 0.3403], ["H", 0.6667, 0.6667, 0.3403], ["H", 0.8333, 0.0, 0.3403], ["H", 0.6667, 0.1667, 0.3403], ["H", 0.8333, 0.5, 0.3403], ["H", 0.0, 0.8333, 0.3403], ["H", 0.0, 0.3333, 0.3403], ["Si", 0.0003, 0.4983, 0.0007], ["Si", 0.1673, 0.8278, 0.0004], ["Si", 0.0025, 0.0033, 0.9995], ["Si", 0.1645, 0.3327, 0.0009], ["Si", 0.3342, 0.6619, 0.9998], ["Si", 0.3218, 0.1591, 0.9978], ["Si", 0.4963, 0.5009, 0.0012], ["Si", 0.6697, 0.8304, 0.9986], ["Si", 0.4998, 0.9988, 0.0], ["Si", 0.6681, 0.3361, 0.9977], ["Si", 0.8327, 0.6678, 0.9997], ["Si", 0.8338, 0.165, 0.9997], ["C", 0.1688, 0.6638, 0.0143], ["C", 0.3328, 0.9984, 0.0133], ["C", 0.166, 0.1676, 0.0147], ["C", 0.331, 0.4978, 0.0152], ["C", 0.5011, 0.8322, 0.0129], ["C", 0.4961, 0.3296, 0.0114], ["C", 0.6657, 0.6645, 0.0147], ["C", 0.8332, 0.9984, 0.0134], ["C", 0.6662, 0.1674, 0.0127], ["C", 0.8329, 0.5002, 0.0135], ["C", 0.0022, 0.834, 0.0133], ["C", 0.9977, 0.331, 0.0148], ["Si", 0.1673, 0.666, 0.0548], ["Si", 0.3332, 1.0, 0.0543], ["Si", 0.1668, 0.1669, 0.0548], ["Si", 0.3328, 0.4997, 0.0553], ["Si", 0.5004, 0.8331, 0.0542], ["Si", 0.4991, 0.3322, 0.0536], ["Si", 0.6667, 0.6666, 0.0548], ["Si", 0.8334, 0.9996, 0.0543], ["Si", 0.6668, 0.1673, 0.0541], ["Si", 0.8328, 0.4998, 0.0543], ["Si", 0.0004, 0.8336, 0.0543], ["Si", 0.9995, 0.3326, 0.055], ["C", 0.1667, 0.5, 0.0684], ["C", 0.3333, 0.8333, 0.0684], ["C", 0.1667, 1.0, 0.0684], ["C", 0.3333, 0.3333, 0.0684], ["C", 0.5, 0.6667, 0.0684], ["C", 0.5, 0.1667, 0.0684], ["C", 0.6667, 0.5, 0.0684], ["C", 0.8333, 0.8333, 0.0684], ["C", 0.6667, 1.0, 0.0684], ["C", 0.8333, 0.3333, 0.0684], ["C", 0.0, 0.6667, 0.0684], ["C", 0.0, 0.1667, 0.0684], ["Si", 0.1667, 0.5, 0.1096], ["Si", 0.3333, 0.8333, 0.1096], ["Si", 0.1667, 1.0, 0.1096], ["Si", 0.3333, 0.3333, 0.1096], ["Si", 0.5, 0.6667, 0.1096], ["Si", 0.5, 0.1667, 0.1096], ["Si", 0.6667, 0.5, 0.1096], ["Si", 0.8333, 0.8333, 0.1096], ["Si", 0.6667, 1.0, 0.1096], ["Si", 0.8333, 0.3333, 0.1096], ["Si", 0.0, 0.6667, 0.1096], ["Si", 0.0, 0.1667, 0.1096], ["C", 0.1667, 0.6667, 0.1234], ["C", 0.3333, 0.0, 0.1234], ["C", 0.1667, 0.1667, 0.1234], ["C", 0.3333, 0.5, 0.1234], ["C", 0.5, 0.8333, 0.1234], ["C", 0.5, 0.3333, 0.1234], ["C", 0.6667, 0.6667, 0.1234], ["C", 0.8333, 0.0, 0.1234], ["C", 0.6667, 0.1667, 0.1234], ["C", 0.8333, 0.5, 0.1234], ["C", 0.0, 0.8333, 0.1234], ["C", 0.0, 0.3333, 0.1234], ["Si", 0.1667, 0.6667, 0.1644], ["Si", 0.3333, 0.0, 0.1644], ["Si", 0.1667, 0.1667, 0.1644], ["Si", 0.3333, 0.5, 0.1644], ["Si", 0.5, 0.8333, 0.1644], ["Si", 0.5, 0.3333, 0.1644], ["Si", 0.6667, 0.6667, 0.1644], ["Si", 0.8333, 0.0, 0.1644], ["Si", 0.6667, 0.1667, 0.1644], ["Si", 0.8333, 0.5, 0.1644], ["Si", 0.0, 0.8333, 0.1644], ["Si", 0.0, 0.3333, 0.1644], ["C", 1.0, 0.5, 0.178], ["C", 0.1667, 0.8333, 0.178], ["C", 0.0, 0.0, 0.178], ["C", 0.1667, 0.3333, 0.178], ["C", 0.3333, 0.6667, 0.178], ["C", 0.3333, 0.1667, 0.178], ["C", 0.5, 0.5, 0.178], ["C", 0.6667, 0.8333, 0.178], ["C", 0.5, 1.0, 0.178], ["C", 0.6667, 0.3333, 0.178], ["C", 0.8333, 0.6667, 0.178], ["C", 0.8333, 0.1667, 0.178], ["Si", 1.0, 0.5, 0.2193], ["Si", 0.1667, 0.8333, 0.2193], ["Si", 0.0, 0.0, 0.2193], ["Si", 0.1667, 0.3333, 0.2193], ["Si", 0.3333, 0.6667, 0.2193], ["Si", 0.3333, 0.1667, 0.2193], ["Si", 0.5, 0.5, 0.2193], ["Si", 0.6667, 0.8333, 0.2193], ["Si", 0.5, 1.0, 0.2193], ["Si", 0.6667, 0.3333, 0.2193], ["Si", 0.8333, 0.6667, 0.2193], ["Si", 0.8333, 0.1667, 0.2193], ["C", 0.1667, 0.6667, 0.233], ["C", 0.3333, 0.0, 0.233], ["C", 0.1667, 0.1667, 0.233], ["C", 0.3333, 0.5, 0.233], ["C", 0.5, 0.8333, 0.233], ["C", 0.5, 0.3333, 0.233], ["C", 0.6667, 0.6667, 0.233], ["C", 0.8333, 0.0, 0.233], ["C", 0.6667, 0.1667, 0.233], ["C", 0.8333, 0.5, 0.233], ["C", 0.0, 0.8333, 0.233], ["C", 0.0, 0.3333, 0.233], ["H", 0.1667, 0.6667, 0.2563], ["H", 0.3333, 0.0, 0.2563], ["H", 0.1667, 0.1667, 0.2563], ["H", 0.3333, 0.5, 0.2563], ["H", 0.5, 0.8333, 0.2563], ["H", 0.5, 0.3333, 0.2563], ["H", 0.6667, 0.6667, 0.2563], ["H", 0.8333, 0.0, 0.2563], ["H", 0.6667, 0.1667, 0.2563], ["H", 0.8333, 0.5, 0.2563], ["H", 0.0, 0.8333, 0.2563], ["H", 0.0, 0.3333, 0.2563], ["O", 0.293, 0.3471, 0.8405], ["O", 0.4882, 0.6383, 0.9236], ["O", 0.1248, 0.0317, 0.8779], ["B", 0.8713, 0.726, 0.7699], ["Sn", 0.3189, 0.5844, 0.8349], ["B", 0.6967, 0.7177, 0.7326], ["B", 0.7195, 0.4058, 0.935], ["O", 0.5276, 0.4167, 0.8595], ["O", 0.1389, 0.9929, 0.6816], ["O", 0.5062, 0.5202, 0.6299], ["Sn", 0.3197, 0.9893, 0.6579], ["B", 0.6583, 0.7867, 0.8301], ["O", 0.9513, 0.813, 0.7922], ["B", 0.8033, 0.6244, 0.6952], ["O", 0.9977, 0.5136, 0.7306], ["O", 0.4806, 0.0007, 0.6315], ["O", 0.7938, 0.8691, 0.8204], ["B", 0.6607, 0.4252, 0.6602], ["B", 0.0608, 0.0626, 0.6879], ["O", 0.7847, 0.5099, 0.6773], ["O", 0.6831, 0.4922, 0.9213], ["O", 0.7718, 0.5849, 0.8547], ["O", 0.0537, 0.6982, 0.9197], ["O", 0.8113, 0.7993, 0.9037], ["O", 0.0173, 0.0456, 0.631], ["B", 0.502, 0.9528, 0.6961], ["O", 0.1607, 0.8527, 0.6277], ["O", 0.7698, 0.1689, 0.8184], ["O", 0.3759, 0.5732, 0.7937], ["O", 0.3744, 0.5099, 0.6716], ["O", 0.135, 0.6749, 0.7696], ["O", 0.2599, 0.8227, 0.8106], ["B", 0.133, 0.9641, 0.8484], ["O", 0.67, 0.362, 0.6349], ["B", 0.2004, 0.1519, 0.8958], ["B", 0.8274, 0.1754, 0.6626], ["O", 0.1186, 0.9301, 0.9313], ["O", 0.2079, 0.7937, 0.6773], ["O", 0.9014, 0.4769, 0.8736], ["Sn", 0.0531, 0.4036, 0.7049], ["O", 0.5127, 0.8585, 0.6759], ["O", 0.0515, 0.0099, 0.8277], ["B", 0.325, 0.233, 0.755], ["B", 0.117, 0.8051, 0.9397], ["O", 0.7502, 0.0358, 0.6716], ["B", 0.2903, 0.5628, 0.6594], ["O", 0.0198, 0.0249, 0.965], ["O", 0.4756, 0.0557, 0.8113], ["O", 0.1637, 0.3423, 0.9657], ["B", 0.398, 0.6413, 0.7685], ["Sn", 0.9924, 0.8114, 0.8936], ["B", 0.4591, 0.9787, 0.9375], ["O", 0.021, 0.3844, 0.9024], ["O", 0.9992, 0.5134, 0.6316], ["O", 0.0034, 0.4946, 0.9658], ["O", 0.9683, 0.0514, 0.7857], ["Sn", 0.6085, 0.9905, 0.8001], ["O", 0.5035, 0.0023, 0.9644], ["O", 0.6187, 0.7807, 0.7247], ["O", 0.2833, 0.1291, 0.9635], ["B", 0.0889, 0.1798, 0.644], ["Sn", 0.0279, 0.6817, 0.6551], ["O", 0.3117, 0.2116, 0.7844], ["O", 0.704, 0.6253, 0.7125], ["B", 0.2094, 0.8074, 0.7825], ["O", 0.879, 0.2837, 0.6827], ["O", 0.6529, 0.8499, 0.6347], ["O", 0.7375, 0.0048, 0.768], ["B", 0.0359, 0.8864, 0.7046], ["O", 0.3474, 0.6487, 0.9644], ["B", 0.2123, 0.9752, 0.7442], ["B", 0.9087, 0.4118, 0.8982], ["B", 0.5507, 0.8428, 0.7382], ["B", 0.9887, 0.3335, 0.7892], ["O", 0.321, 0.6385, 0.6333], ["O", 0.08, 0.1836, 0.6739], ["O", 0.8314, 0.6742, 0.965], ["O", 0.5357, 0.4141, 0.6713], ["O", 0.3862, 0.3734, 0.745], ["O", 0.9428, 0.2412, 0.7656], ["B", 0.6353, 0.9142, 0.6594], ["B", 0.631, 0.5505, 0.8515], ["O", 0.6728, 0.3452, 0.9625], ["Sn", 0.6893, 0.6759, 0.9355], ["O", 0.5596, 0.8342, 0.8286], ["O", 0.2578, 0.9374, 0.7686], ["O", 0.1585, 0.3112, 0.6304], ["O", 0.9136, 0.4009, 0.7979], ["B", 0.4683, 0.4787, 0.6579], ["O", 0.1017, 0.3526, 0.8062], ["O", 0.5921, 0.6485, 0.8421], ["O", 0.0571, 0.8145, 0.8538], ["O", 0.8619, 0.6862, 0.6323], ["O", 0.1017, 0.8686, 0.7292], ["O", 0.4201, 0.9609, 0.9121], ["O", 0.1755, 0.8033, 0.9658], ["O", 0.1713, 0.5379, 0.6746], ["B", 0.8809, 0.096, 0.7722], ["O", 0.8398, 0.17, 0.9644], ["O", 0.7581, 0.7419, 0.7594], ["O", 0.3274, 0.2653, 0.8865], ["O", 0.743, 0.3706, 0.8335], ["O", 0.3275, 0.1541, 0.6329], ["O", 0.3435, 0.5716, 0.7424], ["O", 0.9399, 0.7426, 0.6909], ["B", 0.0127, 0.6069, 0.7522], ["O", 0.8092, 0.3606, 0.921], ["B", 0.4323, 0.6033, 0.9503], ["B", 0.1446, 0.0662, 0.9465], ["B", 0.8041, 0.3097, 0.8167], ["Sn", 0.9993, 0.3333, 0.9438], ["O", 0.1513, 0.1578, 0.9227], ["B", 0.381, 0.3389, 0.8616], ["Sn", 0.1659, 0.2079, 0.8094], ["O", 0.2774, 0.0285, 0.8375], ["O", 0.4867, 0.5225, 0.9661], ["O", 0.8946, 0.6234, 0.7575], ["O", 0.4665, 0.0545, 0.6893], ["O", 0.4846, 0.7936, 0.7663], ["O", 0.1681, 0.336, 0.7254], ["O", 0.5197, 0.9371, 0.7253], ["B", 0.3005, 0.4284, 0.7368], ["B", 0.3362, 0.9695, 0.8199], ["O", 0.9648, 0.9754, 0.7083], ["B", 0.8046, 0.4756, 0.854], ["B", 0.9301, 0.9192, 0.8066], ["O", 0.8462, 0.2009, 0.6329], ["O", 0.6748, 0.8207, 0.964], ["O", 0.2744, 0.1187, 0.7364]]}, "structure_after_r2scan": {"lattice_angstrom": [[9.228, 5.328, 0.0], [-9.228, 5.328, 0.0], [0.0, 0.0, 45.936]], "sites_fractional": [["Si", 0.0, 0.503, 0.5965], ["Si", 0.1671, 0.8381, 0.5931], ["Si", 0.0031, 0.0069, 0.5957], ["Si", 0.1667, 0.3307, 0.595], ["Si", 0.331, 0.6619, 0.5983], ["Si", 0.334, 0.1645, 0.5978], ["Si", 0.5018, 0.5032, 0.5955], ["Si", 0.6648, 0.837, 0.5989], ["Si", 0.4962, 0.9999, 0.597], ["Si", 0.6678, 0.3397, 0.5989], ["Si", 0.8391, 0.6723, 0.5975], ["Si", 0.834, 0.1722, 0.598], ["C", 0.1678, 0.6677, 0.5827], ["C", 0.3342, 0.0021, 0.5812], ["C", 0.1698, 0.1673, 0.5815], ["C", 0.3322, 0.4987, 0.5826], ["C", 0.497, 0.8309, 0.5839], ["C", 0.4998, 0.3336, 0.5837], ["C", 0.6693, 0.6718, 0.5839], ["C", 0.8314, 0.0025, 0.5841], ["C", 0.6658, 0.1698, 0.5846], ["C", 0.8319, 0.5014, 0.5829], ["C", 0.9987, 0.838, 0.5817], ["C", 0.0001, 0.3349, 0.583], ["Si", 0.1677, 0.6668, 0.5419], ["Si", 0.3342, 0.0012, 0.5413], ["Si", 0.1682, 0.1669, 0.5414], ["Si", 0.3332, 0.5001, 0.5418], ["Si", 0.4994, 0.8328, 0.5426], ["Si", 0.5002, 0.3331, 0.5424], ["Si", 0.6682, 0.6687, 0.5425], ["Si", 0.8328, 0.0005, 0.5425], ["Si", 0.667, 0.168, 0.5428], ["Si", 0.8329, 0.5002, 0.5422], ["Si", 0.9995, 0.8345, 0.5414], ["Si", 1.0, 0.3338, 0.542], ["C", 0.1667, 0.5, 0.5282], ["C", 0.3333, 0.8333, 0.5282], ["C", 0.1667, 1.0, 0.5282], ["C", 0.3333, 0.3333, 0.5282], ["C", 0.5, 0.6667, 0.5282], ["C", 0.5, 0.1667, 0.5282], ["C", 0.6667, 0.5, 0.5282], ["C", 0.8333, 0.8333, 0.5282], ["C", 0.6667, 1.0, 0.5282], ["C", 0.8333, 0.3333, 0.5282], ["C", 0.0, 0.6667, 0.5282], ["C", 0.0, 0.1667, 0.5282], ["Si", 0.1667, 0.5, 0.487], ["Si", 0.3333, 0.8333, 0.487], ["Si", 0.1667, 1.0, 0.487], ["Si", 0.3333, 0.3333, 0.487], ["Si", 0.5, 0.6667, 0.487], ["Si", 0.5, 0.1667, 0.487], ["Si", 0.6667, 0.5, 0.487], ["Si", 0.8333, 0.8333, 0.487], ["Si", 0.6667, 1.0, 0.487], ["Si", 0.8333, 0.3333, 0.487], ["Si", 0.0, 0.6667, 0.487], ["Si", 0.0, 0.1667, 0.487], ["C", 0.1667, 0.6667, 0.4732], ["C", 0.3333, 0.0, 0.4732], ["C", 0.1667, 0.1667, 0.4732], ["C", 0.3333, 0.5, 0.4732], ["C", 0.5, 0.8333, 0.4732], ["C", 0.5, 0.3333, 0.4732], ["C", 0.6667, 0.6667, 0.4732], ["C", 0.8333, 0.0, 0.4732], ["C", 0.6667, 0.1667, 0.4732], ["C", 0.8333, 0.5, 0.4732], ["C", 0.0, 0.8333, 0.4732], ["C", 0.0, 0.3333, 0.4732], ["Si", 0.1667, 0.6667, 0.4321], ["Si", 0.3333, 0.0, 0.4321], ["Si", 0.1667, 0.1667, 0.4321], ["Si", 0.3333, 0.5, 0.4321], ["Si", 0.5, 0.8333, 0.4321], ["Si", 0.5, 0.3333, 0.4321], ["Si", 0.6667, 0.6667, 0.4321], ["Si", 0.8333, 0.0, 0.4321], ["Si", 0.6667, 0.1667, 0.4321], ["Si", 0.8333, 0.5, 0.4321], ["Si", 0.0, 0.8333, 0.4321], ["Si", 0.0, 0.3333, 0.4321], ["C", 1.0, 0.5, 0.4186], ["C", 0.1667, 0.8333, 0.4186], ["C", 0.0, 0.0, 0.4186], ["C", 0.1667, 0.3333, 0.4186], ["C", 0.3333, 0.6667, 0.4186], ["C", 0.3333, 0.1667, 0.4186], ["C", 0.5, 0.5, 0.4186], ["C", 0.6667, 0.8333, 0.4186], ["C", 0.5, 1.0, 0.4186], ["C", 0.6667, 0.3333, 0.4186], ["C", 0.8333, 0.6667, 0.4186], ["C", 0.8333, 0.1667, 0.4186], ["Si", 1.0, 0.5, 0.3773], ["Si", 0.1667, 0.8333, 0.3773], ["Si", 0.0, 0.0, 0.3773], ["Si", 0.1667, 0.3333, 0.3773], ["Si", 0.3333, 0.6667, 0.3773], ["Si", 0.3333, 0.1667, 0.3773], ["Si", 0.5, 0.5, 0.3773], ["Si", 0.6667, 0.8333, 0.3773], ["Si", 0.5, 1.0, 0.3773], ["Si", 0.6667, 0.3333, 0.3773], ["Si", 0.8333, 0.6667, 0.3773], ["Si", 0.8333, 0.1667, 0.3773], ["C", 0.1667, 0.6667, 0.3636], ["C", 0.3333, 0.0, 0.3636], ["C", 0.1667, 0.1667, 0.3636], ["C", 0.3333, 0.5, 0.3636], ["C", 0.5, 0.8333, 0.3636], ["C", 0.5, 0.3333, 0.3636], ["C", 0.6667, 0.6667, 0.3636], ["C", 0.8333, 0.0, 0.3636], ["C", 0.6667, 0.1667, 0.3636], ["C", 0.8333, 0.5, 0.3636], ["C", 0.0, 0.8333, 0.3636], ["C", 0.0, 0.3333, 0.3636], ["H", 0.1667, 0.6667, 0.3403], ["H", 0.3333, 0.0, 0.3403], ["H", 0.1667, 0.1667, 0.3403], ["H", 0.3333, 0.5, 0.3403], ["H", 0.5, 0.8333, 0.3403], ["H", 0.5, 0.3333, 0.3403], ["H", 0.6667, 0.6667, 0.3403], ["H", 0.8333, 0.0, 0.3403], ["H", 0.6667, 0.1667, 0.3403], ["H", 0.8333, 0.5, 0.3403], ["H", 0.0, 0.8333, 0.3403], ["H", 0.0, 0.3333, 0.3403], ["Si", 0.0013, 0.4986, 0.0005], ["Si", 0.1697, 0.8284, 0.0007], ["Si", 0.0026, 0.0036, 0.9994], ["Si", 0.1662, 0.3329, 0.0006], ["Si", 0.3347, 0.662, 0.9996], ["Si", 0.3221, 0.158, 0.9977], ["Si", 0.497, 0.5002, 0.001], ["Si", 0.6714, 0.8307, 0.9981], ["Si", 0.5008, 0.9992, 0.9998], ["Si", 0.6675, 0.3352, 0.9981], ["Si", 0.8341, 0.6677, 0.9992], ["Si", 0.834, 0.1648, 0.9996], ["C", 0.1685, 0.6624, 0.0144], ["C", 0.3337, 0.9979, 0.0135], ["C", 0.1655, 0.1665, 0.0147], ["C", 0.3311, 0.497, 0.015], ["C", 0.5012, 0.8315, 0.0126], ["C", 0.4951, 0.3281, 0.0114], ["C", 0.666, 0.6633, 0.0144], ["C", 0.8325, 0.9973, 0.0133], ["C", 0.6659, 0.1664, 0.0128], ["C", 0.8325, 0.4988, 0.0134], ["C", 0.0022, 0.8331, 0.013], ["C", 0.9977, 0.3298, 0.0147], ["Si", 0.1677, 0.6661, 0.0549], ["Si", 0.3339, 0.0004, 0.0544], ["Si", 0.1672, 0.1674, 0.0548], ["Si", 0.333, 0.4998, 0.0552], ["Si", 0.5008, 0.8333, 0.054], ["Si", 0.499, 0.3322, 0.0536], ["Si", 0.6672, 0.6669, 0.0547], ["Si", 0.8336, 0.9999, 0.0543], ["Si", 0.6672, 0.1673, 0.0541], ["Si", 0.8333, 0.5002, 0.0543], ["Si", 0.0007, 0.8339, 0.0542], ["Si", 0.0, 0.333, 0.0549], ["C", 0.1667, 0.5, 0.0684], ["C", 0.3333, 0.8333, 0.0684], ["C", 0.1667, 1.0, 0.0684], ["C", 0.3333, 0.3333, 0.0684], ["C", 0.5, 0.6667, 0.0684], ["C", 0.5, 0.1667, 0.0684], ["C", 0.6667, 0.5, 0.0684], ["C", 0.8333, 0.8333, 0.0684], ["C", 0.6667, 1.0, 0.0684], ["C", 0.8333, 0.3333, 0.0684], ["C", 0.0, 0.6667, 0.0684], ["C", 0.0, 0.1667, 0.0684], ["Si", 0.1667, 0.5, 0.1096], ["Si", 0.3333, 0.8333, 0.1096], ["Si", 0.1667, 1.0, 0.1096], ["Si", 0.3333, 0.3333, 0.1096], ["Si", 0.5, 0.6667, 0.1096], ["Si", 0.5, 0.1667, 0.1096], ["Si", 0.6667, 0.5, 0.1096], ["Si", 0.8333, 0.8333, 0.1096], ["Si", 0.6667, 1.0, 0.1096], ["Si", 0.8333, 0.3333, 0.1096], ["Si", 0.0, 0.6667, 0.1096], ["Si", 0.0, 0.1667, 0.1096], ["C", 0.1667, 0.6667, 0.1234], ["C", 0.3333, 0.0, 0.1234], ["C", 0.1667, 0.1667, 0.1234], ["C", 0.3333, 0.5, 0.1234], ["C", 0.5, 0.8333, 0.1234], ["C", 0.5, 0.3333, 0.1234], ["C", 0.6667, 0.6667, 0.1234], ["C", 0.8333, 0.0, 0.1234], ["C", 0.6667, 0.1667, 0.1234], ["C", 0.8333, 0.5, 0.1234], ["C", 0.0, 0.8333, 0.1234], ["C", 0.0, 0.3333, 0.1234], ["Si", 0.1667, 0.6667, 0.1644], ["Si", 0.3333, 0.0, 0.1644], ["Si", 0.1667, 0.1667, 0.1644], ["Si", 0.3333, 0.5, 0.1644], ["Si", 0.5, 0.8333, 0.1644], ["Si", 0.5, 0.3333, 0.1644], ["Si", 0.6667, 0.6667, 0.1644], ["Si", 0.8333, 0.0, 0.1644], ["Si", 0.6667, 0.1667, 0.1644], ["Si", 0.8333, 0.5, 0.1644], ["Si", 0.0, 0.8333, 0.1644], ["Si", 0.0, 0.3333, 0.1644], ["C", 1.0, 0.5, 0.178], ["C", 0.1667, 0.8333, 0.178], ["C", 0.0, 0.0, 0.178], ["C", 0.1667, 0.3333, 0.178], ["C", 0.3333, 0.6667, 0.178], ["C", 0.3333, 0.1667, 0.178], ["C", 0.5, 0.5, 0.178], ["C", 0.6667, 0.8333, 0.178], ["C", 0.5, 1.0, 0.178], ["C", 0.6667, 0.3333, 0.178], ["C", 0.8333, 0.6667, 0.178], ["C", 0.8333, 0.1667, 0.178], ["Si", 1.0, 0.5, 0.2193], ["Si", 0.1667, 0.8333, 0.2193], ["Si", 0.0, 0.0, 0.2193], ["Si", 0.1667, 0.3333, 0.2193], ["Si", 0.3333, 0.6667, 0.2193], ["Si", 0.3333, 0.1667, 0.2193], ["Si", 0.5, 0.5, 0.2193], ["Si", 0.6667, 0.8333, 0.2193], ["Si", 0.5, 1.0, 0.2193], ["Si", 0.6667, 0.3333, 0.2193], ["Si", 0.8333, 0.6667, 0.2193], ["Si", 0.8333, 0.1667, 0.2193], ["C", 0.1667, 0.6667, 0.233], ["C", 0.3333, 0.0, 0.233], ["C", 0.1667, 0.1667, 0.233], ["C", 0.3333, 0.5, 0.233], ["C", 0.5, 0.8333, 0.233], ["C", 0.5, 0.3333, 0.233], ["C", 0.6667, 0.6667, 0.233], ["C", 0.8333, 0.0, 0.233], ["C", 0.6667, 0.1667, 0.233], ["C", 0.8333, 0.5, 0.233], ["C", 0.0, 0.8333, 0.233], ["C", 0.0, 0.3333, 0.233], ["H", 0.1667, 0.6667, 0.2563], ["H", 0.3333, 0.0, 0.2563], ["H", 0.1667, 0.1667, 0.2563], ["H", 0.3333, 0.5, 0.2563], ["H", 0.5, 0.8333, 0.2563], ["H", 0.5, 0.3333, 0.2563], ["H", 0.6667, 0.6667, 0.2563], ["H", 0.8333, 0.0, 0.2563], ["H", 0.6667, 0.1667, 0.2563], ["H", 0.8333, 0.5, 0.2563], ["H", 0.0, 0.8333, 0.2563], ["H", 0.0, 0.3333, 0.2563], ["O", 0.3051, 0.3279, 0.8402], ["O", 0.4895, 0.6374, 0.9234], ["O", 0.1279, 0.0135, 0.8785], ["B", 0.8765, 0.7143, 0.7703], ["Sn", 0.3265, 0.567, 0.8363], ["B", 0.6987, 0.7024, 0.7336], ["B", 0.7148, 0.4006, 0.9356], ["O", 0.5371, 0.3957, 0.8597], ["O", 0.1442, 0.9846, 0.6816], ["O", 0.5106, 0.517, 0.63], ["Sn", 0.3214, 0.9824, 0.658], ["B", 0.6593, 0.7617, 0.8293], ["O", 0.9597, 0.8045, 0.7919], ["B", 0.8072, 0.6148, 0.6957], ["O", 0.9975, 0.503, 0.7296], ["O", 0.4804, 0.994, 0.6315], ["O", 0.7954, 0.8481, 0.8206], ["B", 0.6645, 0.4195, 0.66], ["B", 0.0675, 0.0555, 0.688], ["O", 0.7899, 0.5029, 0.6769], ["O", 0.6758, 0.484, 0.9214], ["O", 0.7734, 0.5544, 0.8445], ["O", 0.0701, 0.6953, 0.9206], ["O", 0.8105, 0.7778, 0.9015], ["O", 0.0187, 0.0415, 0.6309], ["B", 0.4991, 0.9347, 0.6965], ["O", 0.1598, 0.8482, 0.628], ["O", 0.7691, 0.1317, 0.8219], ["O", 0.3714, 0.5517, 0.7943], ["O", 0.3766, 0.504, 0.6713], ["O", 0.1358, 0.6539, 0.7699], ["O", 0.2611, 0.8052, 0.8105], ["B", 0.1356, 0.947, 0.8489], ["O", 0.6712, 0.3553, 0.6348], ["B", 0.2042, 0.1357, 0.8958], ["B", 0.8276, 0.1655, 0.6626], ["O", 0.1069, 0.9175, 0.9329], ["O", 0.2094, 0.7832, 0.6766], ["O", 0.9048, 0.5064, 0.879], ["Sn", 0.0568, 0.3936, 0.705], ["O", 0.5132, 0.8449, 0.6757], ["O", 0.0535, 0.9941, 0.8285], ["B", 0.3256, 0.2117, 0.7543], ["B", 0.1247, 0.8031, 0.9406], ["O", 0.7501, 0.0258, 0.6716], ["B", 0.2918, 0.5569, 0.6593], ["O", 0.017, 0.0259, 0.9648], ["O", 0.4774, 0.0376, 0.811], ["O", 0.1653, 0.3403, 0.9653], ["B", 0.3961, 0.6212, 0.7693], ["Sn", 0.9957, 0.7923, 0.894], ["B", 0.4469, 0.9831, 0.9385], ["O", 0.0213, 0.3894, 0.903], ["O", 0.9996, 0.5087, 0.6315], ["O", 0.0048, 0.4926, 0.9657], ["O", 0.9675, 0.0396, 0.787], ["Sn", 0.607, 0.9667, 0.8012], ["O", 0.5063, 0.0039, 0.9641], ["O", 0.6194, 0.7635, 0.7254], ["O", 0.2794, 0.1214, 0.9637], ["B", 0.0932, 0.1748, 0.6441], ["Sn", 0.0267, 0.675, 0.6549], ["O", 0.3005, 0.1827, 0.7833], ["O", 0.7084, 0.611, 0.7136], ["B", 0.2154, 0.7879, 0.7821], ["O", 0.883, 0.2732, 0.6828], ["O", 0.6545, 0.8425, 0.6343], ["O", 0.7371, 0.9931, 0.7685], ["B", 0.0398, 0.8785, 0.705], ["O", 0.3477, 0.6469, 0.9641], ["B", 0.2236, 0.9577, 0.7434], ["B", 0.912, 0.4213, 0.9006], ["B", 0.5481, 0.8227, 0.7387], ["B", 0.9861, 0.3174, 0.7943], ["O", 0.3214, 0.634, 0.6333], ["O", 0.088, 0.1772, 0.674], ["O", 0.8314, 0.6694, 0.9644], ["O", 0.5406, 0.4107, 0.6712], ["O", 0.3819, 0.3523, 0.7448], ["O", 0.938, 0.2324, 0.7696], ["B", 0.6364, 0.9036, 0.6594], ["B", 0.6344, 0.523, 0.8475], ["O", 0.6672, 0.3404, 0.9629], ["Sn", 0.6893, 0.6712, 0.935], ["O", 0.5585, 0.8067, 0.8284], ["O", 0.2702, 0.9154, 0.7669], ["O", 0.16, 0.3066, 0.6305], ["O", 0.9077, 0.3753, 0.8063], ["B", 0.4722, 0.4746, 0.6579], ["O", 0.1036, 0.3353, 0.8095], ["O", 0.5918, 0.6202, 0.8397], ["O", 0.0595, 0.7974, 0.8541], ["O", 0.8617, 0.6817, 0.6323], ["O", 0.1051, 0.8564, 0.7291], ["O", 0.393, 0.9651, 0.9143], ["O", 0.1873, 0.8063, 0.9665], ["O", 0.1718, 0.5286, 0.6745], ["B", 0.8793, 0.0855, 0.7744], ["O", 0.839, 0.1682, 0.9643], ["O", 0.7618, 0.7293, 0.7603], ["O", 0.3345, 0.245, 0.8866], ["O", 0.7539, 0.3196, 0.8468], ["O", 0.3285, 0.1488, 0.633], ["O", 0.3417, 0.5522, 0.743], ["O", 0.9415, 0.736, 0.6908], ["B", 0.0145, 0.5922, 0.7522], ["O", 0.8085, 0.3587, 0.9224], ["B", 0.4325, 0.6015, 0.9501], ["B", 0.1402, 0.059, 0.9464], ["B", 0.8042, 0.2722, 0.8248], ["Sn", 1.0, 0.3305, 0.9441], ["O", 0.1516, 0.1484, 0.9219], ["B", 0.3903, 0.3178, 0.8618], ["Sn", 0.1684, 0.1914, 0.8102], ["O", 0.2798, 0.0114, 0.8375], ["O", 0.4871, 0.5209, 0.9658], ["O", 0.8982, 0.6108, 0.7579], ["O", 0.4649, 0.0377, 0.6898], ["O", 0.4842, 0.7736, 0.7668], ["O", 0.1623, 0.3181, 0.7264], ["O", 0.5149, 0.9151, 0.7256], ["B", 0.2963, 0.4085, 0.7377], ["B", 0.3377, 0.9516, 0.8199], ["O", 0.9722, 0.9697, 0.7086], ["B", 0.8104, 0.4588, 0.8561], ["B", 0.9333, 0.9051, 0.8071], ["O", 0.8442, 0.1923, 0.633], ["O", 0.679, 0.8189, 0.9635], ["O", 0.2923, 0.1015, 0.7353]]}, "definitions": "The barrier for holes is the channel's valence edge less the insulator's, and that for electrons is the insulator's conduction edge less the channel's. By our own rule, the glass's valence edge passes over one filled level for every 20 anions, which in oxides usually puts it 0.2 to 0.7 eV under the highest, and with nitrogen can put it further. Its conduction edge passes over up to as many empty levels that are spread over fewer than ten atoms.", "notes_on_the_results": {"why_null": "Most of this design's stacks have no gap, so charge can cross their interfaces and pin the line-up. The mean barriers are left null, as are those of each stack with no gap."}, "run_times": ["r²SCAN and HSE06 on the channel's crystal (8 atoms): 8 s on 16 vCPUs (Intel Xeon).", "melt, quench and vibrations of the glass with PET-MAD, 6 runs (130 atoms): 2,606 to 3,241 s each on 4 vCPUs (AMD EPYC).", "r²SCAN relaxation of the glass in the DFT code, 6 runs (130 atoms): 393 to 1,575 s each on 16 vCPUs (Intel Xeon).", "levels of the glass in the DFT code, once with HSE06 and twice with dielectric-dependent PBE0, 6 runs (130 atoms): 357 to 1,425 s each on 16 vCPUs (Intel Xeon).", "melt and quench of the insulator on the channel with PET-MAD, 10 runs (297 atoms): 639 to 1,884 s each on 16 vCPUs (AMD EPYC, Intel Xeon).", "r²SCAN relaxation of the stack in the DFT code, 10 runs (393 atoms): 293 to 904 s each on 16 vCPUs (Intel Xeon)."]}